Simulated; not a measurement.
{"formula": "CsKSnO3", "space_group": "C2/c", "property": "Mössbauer parameters", "of": {"nucleus": "119Sn"}, "method": {"name": "r²SCAN", "program": "dft", "known_error": "In our tests its isomer shifts missed 27 measured ones by 0.12 mm/s on average, and its splittings were typically a quarter off, and too large for tin(II)."}, "notes": ["The parameters are for atoms at rest. Velocities are for the γ ray of 23.87 keV. The splitting has the sign of eQVzz, for the excited level's tabulated quadrupole moment Q of −132 mb (Stone, IAEA, INDC(NDS)-0833, 2021).", "The isomer shift is against CaSnO₃ or SnO₂, from the density at the nucleus by a straight line that is fitted to the measured shifts of 27 sites. How well it ranks similar crystals hasn't been tested.", "Spin–orbit coupling is left out, which can move the gradients at and beside Sn. In our tests it moved some heavy elements' by next to nothing, and Bi's in Bi₂Se₃ by over half.", "Where the asymmetry is near 1, the signs and Vzz's axis say little.", "The remaining notes are on the crystal's structure and ground state.", "The gap in r²SCAN is typically 20 to 30% too narrow, by our tests."], "values": {"sites": {"Sn": {"isomer_shift_mm_per_s": 0.48, "quadrupole_splitting_mm_per_s": 0.93, "Vzz_1e21_V_per_m2": -9.84, "asymmetry": 0.96, "Vzz_axis": "along b (towards a neighbouring O)"}}}, "structure": {"cell": {"a": 6.435, "b": 12.554, "c": 5.864, "beta": 97.98}, "sites": [["Cs", "4e", 0, 0.2407, 0.25], ["K", "4e", 0, 0.9129, 0.25], ["Sn", "4e", 0, 0.5503, 0.25], ["O", "4e", 0, 0.7049, 0.25], ["O", "8f", 0.2004, 0.4733, 0.4953]], "relaxed_in": "r²SCAN", "starting_structure": "a calculated one from the Alexandria database"}, "ground_state": {"method": "r²SCAN", "program": "dft", "energy_above_hull_meV_per_atom": 0, "magnetic_order": "none"}, "notes_on_the_results": {"notes": ["By Löwdin's projections, Sn's valence shell holds 0.87 s and 1.53 p electrons, of which the p orbital along the axis of Vzz holds 0.52 electrons, and the two across it 0.50 each on average. These counts move charge from anions to cations, so they compare only between sites with like neighbours, and to about 0.03 electron. In our tests an imbalance of under 0.2 electron followed the gradient poorly. In a few test crystals an s electron was worth about +3.6 mm/s of shift, and a p electron −0.4."]}, "run_times": {"this_property": ["r²SCAN single point with electric field gradients (12 atoms, 192 k-points): 26 s on 4 vCPUs (Intel Xeon).", "r²SCAN single point (12 atoms, 192 k-points): 46 s on 4 vCPUs (Intel Xeon).", "Together these used 4.8 vCPU-minutes."]}}